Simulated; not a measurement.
{"formula": "As2O5", "space_group": "P4_12_12", "property": "point defect", "of": {"defect": "C on O's site", "site": ["O", "8b", 0.0244, 0.7552, 0.6742]}, "method": {"name": "HSE06 supercell at one k-point, with the atoms held where r²SCAN left them after a search in PBEsol, and corrected for its size", "program": "VASP 6.6.1, with our DFT code for the band gap and the permittivities, and pydefect 0.10.1 for the correction"}, "notes": ["Charges from 0 to −2 were calculated, in a supercell of 84 atoms whose images lie 9.8 Å apart. There, at one mean-value k-point, away from Γ, VASP relaxed twelve defect structures with PBEsol, and then, with r²SCAN, the best at each charge that the defect held. A relaxation stops, often at its first step in the second functional, once it is predicted to gain under 4 meV more in the first or 8 meV in the second, and that gain is counted. One that runs out of steps may have up to 50 meV left. The size correction (after Kumagai and Oba) uses a static permittivity of 8.1 to 10.7 by axis. Of three sites it is on the one that is lowest at a charge of −2, by 0.37 and 0.70 eV in PBEsol. Its other charges were started only there, and on another site its levels may differ.", "Only the nearest neighbours are listed, so longer bonds may be left out.", "The remaining notes are on the crystal's structure and ground state.", "A measured crystal that otherwise matches it is reported with a distortion to a lower symmetry, which the calculated one lacks.", "The gap in r²SCAN is typically 20 to 30% too narrow, by our tests."], "caution": "Some of these results are doubtful; see the notes after them.", "values": {"host_band_gap_eV": 3.69, "stable_charges": [0, -2], "further_charges_may_be_stable": true, "transition_levels": [{"charges": "0/-2", "above_valence_band_eV": 3.12, "below_conduction_band_eV": 0.57}]}, "structure": {"cell": {"a": 8.609, "c": 4.634}, "sites": [["As", "4a", 0.0978, 0.0978, 0], ["As", "4a", 0.7159, 0.7159, 0], ["O", "4a", 0.4444, 0.4444, 0], ["O", "8b", 0.0244, 0.7552, 0.6742], ["O", "8b", 0.1554, 0.264, 0.7692]], "relaxed_in": "r²SCAN", "starting_structure": "a measured one from the Crystallography Open Database"}, "ground_state": {"method": "r²SCAN", "program": "our DFT code", "energy_above_hull_meV_per_atom": 0, "magnetic_order": "none"}, "notes_on_the_results": {"notes": ["VASP then ran HSE06 on four of the defect's structures and on the perfect cell, with the atoms held. Those are the states that were stable in r²SCAN or might become so, and the hybrid hasn't tested any other charge. The valence-band top is the perfect cell's highest level, moved by r²SCAN's step from its k-point to the true top, and the gap of 3.7 eV is HSE06's by our DFT code.", "As the Fermi level rises through the gap, the defect's charge goes from 0 to −2. (0/−2) lies 3.12 eV above the valence-band top and 0.57 eV below the conduction-band bottom. It takes more than one electron at once (negative U), and there the charge −1 lies 0.31 eV higher. No positive state was found to be stable in the gap.", "Counting from the valence-band top, the study from r²SCAN's energies, in the same gap, has (0/−2) at 3.09 eV.", "At a charge of −2, it has 1 O at 1.13 Å, where O had 2 As at 1.70 to 1.83 Å (of which 2 As are now 2.76 to 2.83 Å away), and lies 1.6 Å off the site, and one O atom has moved 2.1 Å off its site. At a charge of 0, it has 1 O at 1.17 Å and 1 As at 2.02 Å, where O had 2 As at 1.70 to 1.83 Å (of which 1 As is now 2.04 Å away), and lies 0.5 Å off the site, and one O atom has moved 2.0 Å off its site.", "At a charge of −1, HSE06 leaves a force of 1.3 eV/Å, net of any in the perfect cell, on an atom of a localised state that misses being stable by 0.31 eV, so that state might gain up to some tenths of an eV by relaxing.", "No run was made at a positive charge, since the search stops where PBEsol shows no level of the defect's own for more holes, so such a state isn't ruled out.", "HSE06 often makes so wide a gap too narrow, by a few tenths of an eV or, in the widest, by over 2 eV, so levels may lie further from one edge or both than is given, and one just inside the true gap may be missed."], "on_the_method": {"known_error": "Only two deep acceptors' levels were checked, which were 0.06 and 0.13 eV deeper than measured."}}, "run_times": {"this_property": ["Our DFT code, r²SCAN single point (28 atoms, 24 k-points): 13 s on 4 vCPUs (AMD EPYC).", "Our DFT code, HSE06 single point (28 atoms, 45 k-points): 75 s on 16 vCPUs (AMD EPYC).", "Our DFT code, r²SCAN single point with band energies (28 atoms, 64 k-points, bands at 4 k-points): 26 s on 4 vCPUs (AMD EPYC).", "Our DFT code, r²SCAN DFPT Γ-point phonons, permittivity and Born charges with their ground state (28 atoms, 54 k-points, further k-points of its own for the field's response): 1.9 min on 16 vCPUs (AMD EPYC).", "pydefect, finite-size charge corrections, 18 runs: 2 to 9 s each on 4 vCPUs, summing to 52 s.", "Its runs, timed or not, include those on the perfect crystal, and the semilocal search for the defect's structures."]}}